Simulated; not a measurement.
{"formula": "WO3", "space_group": "P4/nmm", "property": "a calculation that gave no result", "of": {"calculation": "a search for hops in a learned potential", "settings": {"ion": "O", "by": "interstitial"}}, "method": {"name": "a search for hops in a learned potential, for the crystal as relaxed in r²SCAN", "program": "UPET 0.3.1, and the DFT code"}, "notes": ["The remaining notes are on the crystal's structure and ground state.", "A real form can lie above another if it is made at high pressure or temperature. DFT can also misrank two forms, as r²SCAN puts rutile above anatase, and hcp Co above bcc."], "caution": "The crystal's structure or ground state is in some doubt; see the notes after the results.", "structure": {"origin_choice": 2, "cell": {"a": 5.3, "c": 3.97}, "sites": [["W", "2c", 0.25, 0.25, 0.0702], ["O", "2c", 0.25, 0.25, 0.5083], ["O", "4d", 0, 0, 0]], "relaxed_in": "r²SCAN", "starting_structure": "a calculated one from the Materials Project"}, "ground_state": {"method": "r²SCAN", "program": "dft", "energy_above_hull_meV_per_atom": 10, "magnetic_order": "none"}, "notes_on_the_results": {"notes": ["No barrier is given for interstitial O, since the learned potential PET-MAD lets the extra O bond to another, as a neutral atom would and an ion wouldn't, so it may have missed the ion's own hops. So DFT had no sound path to calculate. The search ran in the learned potential PET-MAD, in a supercell of 64 atoms that repeats every 10.6 Å, with the crystal's lattice held. The interstitial and its saddles were then relaxed again in a cell of 320 atoms (15.9 Å), whose energies are given. The potential has no notion of charge. In PET-MAD the perfect supercell is slightly unstable: relaxed from small random shifts, its atoms end up to 0.20 Å from their sites, and its energy falls by 6.0 meV per atom, or 0.38 eV in all. The hops are those of the distorted supercell, with one of each kind standing for the rest. The interstitial can rest in several forms. Form A is at (0.01, 0.17, 0.41), with 1 W at 1.88 Å and 1 O at 1.45 Å. Form B, which is 0.33 eV higher, is at (0.01, 0.61, 0.22), with 1 W at 1.95 Å and 1 O at 1.47 Å. Form C, which is 0.39 eV higher, is a pair of O atoms 1.64 Å apart that share one O2 site. Form D, which is 0.33 eV higher, is a pair of O atoms 1.51 Å apart that share one O2 site. Energies are counted from the interstitial's lowest form. The interstitial's lowest hops are one from form A to form A, of 1.26 Å along ⟨110⟩, with its saddle at 0.09 eV; one from form A to form A, in which 2 atoms move together, by 1.42 and 1.42 Å, at 0.17 eV; one from form A to form A, of 0.81 Å along a, at 0.29 eV; one from form B to form B, in which 2 atoms move together, by 1.03 and 1.03 Å, at 0.33 eV; one from form B to form C, of 1.26 Å, at 0.39 eV. Of 32 candidate hops, 10 were followed to a saddle, and 1 of those proved to be several hops in a row. As the potential relaxes them, without DFT, the hops that it followed to a saddle cross the crystal in the ab plane at 0.56 eV. That figure doesn't count as a value. Every barrier, place, length and energy here, but the perfect crystal's, comes from structures that the learned potential relaxed and DFT didn't. In the supercell the potential has 0.41 eV for the saddle that limits its own easiest path, and on the same structures, with no atom moved, a second potential, PET-OMat, has 0.56 eV.", "The remaining notes are on the crystal's structure and ground state.", "The crystal lies 10 meV per atom above another structure of this formula, a measured one (COD 2106293) in space group P-1.", "At its size, the gap in r²SCAN is typically 20 to 40% too narrow, by our tests, and can be under half the real one."]}, "run_times": {"this_calculation": ["The learned potential PET-MAD, relaxations and nudged elastic bands for an interstitial's hops (65 atoms, at least 10 paths, minima and saddles relaxed again with 321 atoms): 63 min on 16 vCPUs (AMD EPYC)."]}}